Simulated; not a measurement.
{"formula": "Mn2TiSe3", "space_group": "Pm", "property": "band gap", "method": {"name": "HSE06, without phonons or spin–orbit coupling", "program": "dft", "known_error": "In our tests on 44 magnetic insulators of 3d metals, HSE06 missed the measured gap, mostly an edge of absorption, by 0.7 eV on average, and was usually too wide."}, "notes": ["Whether the gap is direct is judged in the zone of the magnetic cell, which is twice as large as the crystal's primitive cell and folds its bands.", "HSE06 can hold up moments and open a false gap in a compound that is really a metal, as many with one d electron or a mixed valence are.", "The remaining notes are on the crystal's structure and ground state.", "Without a U, r²SCAN+rVV10 can turn an insulating sulfide or selenide with moments into a metal, as r²SCAN did GaV₄S₈ in our tests, though most such metals had no gap in HSE06 either.", "r²SCAN+rVV10 can give a metal moments that are too large, or that the real one lacks, and can choose the wrong order.", "r²SCAN's large moments on Mn made several metals' volumes over 5% too large in our tests."], "caution": "Some of these results are doubtful; see the notes after them.", "values": {"band_gap_eV": 0.33, "gap_type": "direct", "least_direct_gap_eV": 0.33}, "structure": {"cell": {"a": 6.855, "b": 3.703, "c": 9.629, "beta": 84.94}, "sites": [["Mn", "1a", 0, 0, 0], ["Mn", "1a", 0.3955, 0, 0.3792], ["Mn", "1b", 0.2217, 0.5, 0.8152], ["Mn", "1b", 0.8168, 0.5, 0.4263], ["Ti", "1a", 0.9466, 0, 0.6951], ["Ti", "1b", 0.2607, 0.5, 0.1143], ["Se", "1a", 0.0503, 0, 0.2546], ["Se", "1a", 0.3878, 0, 0.9377], ["Se", "1a", 0.6398, 0, 0.5754], ["Se", "1b", 0.5728, 0.5, 0.2367], ["Se", "1b", 0.8345, 0.5, 0.875], ["Se", "1b", 1.1621, 0.5, 0.5623]], "relaxed_in": "r²SCAN+rVV10", "starting_structure": "a calculated one from the Alexandria database"}, "ground_state": {"method": "r²SCAN+rVV10", "program": "dft", "energy_above_hull_meV_per_atom": 154, "band_gap_eV": 0.0, "magnetic_order": "antiferromagnetic"}, "notes_on_the_results": {"notes": ["HSE06's state is the lower of two that were found with the d or f orbitals filled differently, by 3 meV per atom.", "The remaining notes are on the crystal's structure and ground state.", "The crystal's relaxation moved far from the starting structure.", "The crystal's strongest bonds, judged by their lengths, formed layers before its relaxation, and now form a three-dimensional network."]}, "run_times": {"this_property": ["HSE06 single point with band energies, 6 runs (24 atoms, 30 k-points, spin-polarised): from 2.7 min (bands at 10 k-points) to 3.7 min (bands at 15 k-points) on 32 vCPUs (AMD EPYC), summing to 20 min.", "PBEsol+U single point, 2 runs (24 atoms, 8 k-points, spin-polarised): 18 to 26 s each on 4 vCPUs (AMD EPYC).", "PBEsol+U search for the lowest filling of the orbitals (24 atoms, 8 k-points, spin-polarised, light settings): 2.8 min on 16 vCPUs (AMD EPYC).", "Together these used 11 vCPU-hours."]}}